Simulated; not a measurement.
{"title": "Pb in place of Si, by its depth in Si(001)-2×1, strained by −3.0% in its plane", "sort": "surface segregation", "process": "epitaxy on Si from the vapour, or its doping, pretreatment or contamination", "equation": "Pb (deep) + Si (shallow) → Pb (shallow) + Si (deep)", "surface": "Si(001)-2×1, strained by −3.0% in its plane: rows of dimers, eight to a cell. It is clean.", "series": [{"series": "surface segregation, as the dopant changes (crystal: Si; face: (001)-2×1; cover: none; strain: strained by −3.0% in its plane)", "what_changes": "the dopant", "here": "Pb"}, {"series": "surface segregation, as the strain changes (dopant: Pb; crystal: Si; face: (001)-2×1; cover: none)", "what_changes": "the strain", "here": "strained by −3.0% in its plane"}, {"series": "surface segregation, as the crystal changes (dopant: Pb; face: (001)-2×1; cover: none; strain: strained by −3.0% in its plane)", "what_changes": "the crystal", "here": "Si"}, {"series": "surface segregation, as the cover changes (dopant: Pb; crystal: Si; face: (001)-2×1; strain: strained by −3.0% in its plane)", "what_changes": "the cover", "here": "none"}], "method": {"slab": "The slab has 14 atomic layers, and was built, before its strain, at the bulk's r²SCAN+rVV10 lattice constants. Its lowest two layers are held, as is the underside's ending of H. The top's reconstruction and cover were chosen, and weren't tested against others. The dopant was relaxed from the lattice's sites. No other form, such as an interstitial, was searched for. For this record DFT relaxed all but the 64 held atoms of the slab's 256 (PbSi₂₂₃H₃₂), in a periodic cell of 14.91 by 14.91 Å at 90° (2.22 nm²) that is 32.5 Å high.", "dft": "Plane-wave PAW DFT in our DFT code, with a cutoff of 510 eV (around which the plane waves fade out), the single k-point (0.25, 0.25), Gaussian smearing of 0.02 eV and a dipole correction. Structures were converged on r²SCAN+rVV10's own forces, to 0.03 eV/Å unless a doubt says otherwise, by our optimiser, in which a learned potential only chooses the next point. Each energy is then a single point with a search for lower electronic states, magnetic ones included. The values in HSE06-D3(BJ), rev-vdW-DF2 and RPBE are such single points on r²SCAN+rVV10's structures, and not those methods' own minima or saddles. RPBE has no dispersion term, so can put a state that dispersion binds, as it does a large adsorbed molecule, far too high.", "search": "Each slab was relaxed by DFT from the built lattice, with no search for rebuilt forms, so a lower form may exist."}, "known_errors": ["This sort of step missed our check against measurements. Against 6 measured segregation enthalpies on Si(001) and Ge(001), r²SCAN+rVV10 was off by 0.29 eV on average (53% of their mean size), and too low in 4. On the same structures the error was 0.30 eV (53%) in HSE06-D3(BJ), 0.26 eV (47%) in rev-vdW-DF2, 0.28 eV (51%) in RPBE. Of 9 differences over 0.3 eV between those cases, r²SCAN+rVV10 had the right sign in 8, and was off by 0.39 eV (72%) on average. The references are all one laboratory's, from growth that may not have reached equilibrium, and no compound was checked.", "On our structures, mostly of non-metals, VASP's single points repeated 133 of r²SCAN+rVV10's barriers to 0.008 eV on average (1% of their mean size), and 159 reaction energies to 0.012 eV (1%). A finer k-mesh moved such values by under 0.01 eV on average (under 1%), and by 0.17 eV at most.", "Segregation energies can depend more on the k-mesh than that average, where the dopant gives a carrier. A dopant can also give its carrier to the surface's own states, and its energy then needn't have levelled off by the deep reference's layer.", "Energies are electronic ones, extrapolated to no smearing, with no zero-point, thermal or entropy terms and no spin–orbit coupling. They hold for this slab and coverage, and the slab's size wasn't varied for this case."], "values": [{"quantity": "segregation energy to the top atomic layer", "definition": "The neutral slab's energy with the Pb atom there, less that with it in the ninth atomic layer, so it's negative where the shallower site is favoured. There is one Pb atom to 222 Å² of the face, so neither state is the dilute bulk's.", "eV": {"r²SCAN+rVV10": -1.96, "HSE06-D3(BJ)": -1.87, "rev-vdW-DF2": -2.04, "RPBE": -2.12}, "agreement": "The slab's 3 methods with dispersion agree on the sign, and span 0.17 eV, or 9% of r²SCAN+rVV10's value. RPBE, without dispersion, has the same sign as r²SCAN+rVV10."}, {"quantity": "segregation energy to the second atomic layer", "definition": "As for the value before, at this site.", "eV": {"r²SCAN+rVV10": -0.64, "HSE06-D3(BJ)": -0.44, "rev-vdW-DF2": -0.74, "RPBE": -0.78}, "agreement": "The slab's 3 methods with dispersion agree on the sign, and span 0.30 eV, or 47% of r²SCAN+rVV10's value. RPBE, without dispersion, has the same sign as r²SCAN+rVV10."}, {"quantity": "segregation energy to the third atomic layer (between the dimer rows)", "definition": "As for the value before, at this site.", "eV": {"r²SCAN+rVV10": -0.41, "HSE06-D3(BJ)": -0.32, "rev-vdW-DF2": -0.41, "RPBE": -0.44}, "agreement": "The slab's 3 methods with dispersion agree on the sign, and span 0.09 eV, or 22% of r²SCAN+rVV10's value. RPBE, without dispersion, has the same sign as r²SCAN+rVV10."}, {"quantity": "segregation energy to the third atomic layer (under a dimer row)", "definition": "As for the value before, at this site.", "eV": {"r²SCAN+rVV10": -0.36, "HSE06-D3(BJ)": -0.17, "rev-vdW-DF2": -0.4, "RPBE": -0.38}, "agreement": "The slab's 3 methods with dispersion agree on the sign, and span 0.23 eV, or 64% of r²SCAN+rVV10's value. RPBE, without dispersion, has the same sign as r²SCAN+rVV10."}, {"quantity": "segregation energy to the fourth atomic layer (between the dimer rows)", "definition": "As for the value before, at this site.", "eV": {"r²SCAN+rVV10": -0.33, "HSE06-D3(BJ)": -0.31, "rev-vdW-DF2": -0.32, "RPBE": -0.33}, "agreement": "The slab's 3 methods with dispersion agree on the sign, and span 0.02 eV, or 6% of r²SCAN+rVV10's value. RPBE, without dispersion, has the same sign as r²SCAN+rVV10."}, {"quantity": "segregation energy to the fourth atomic layer (under a dimer row)", "definition": "As for the value before, at this site.", "eV": {"r²SCAN+rVV10": 0.03, "HSE06-D3(BJ)": 0.12, "rev-vdW-DF2": 0.0, "RPBE": -0.02}, "agreement": "The slab's 3 methods with dispersion span 0.12 eV."}, {"quantity": "segregation energy to the sixth atomic layer", "definition": "As for the value before, at this site.", "eV": {"r²SCAN+rVV10": -0.04, "HSE06-D3(BJ)": -0.04, "rev-vdW-DF2": -0.05, "RPBE": -0.05}, "agreement": "The slab's 3 methods with dispersion agree on the sign, and span 0.01 eV. RPBE, without dispersion, has the same sign as r²SCAN+rVV10."}], "notes": ["HSE06-D3(BJ)'s values are less sure, since the program warned of the state “Pb in the top atomic layer”, the state “Pb in the second atomic layer”, the state “Pb in the third atomic layer (between the dimer rows)”, the state “Pb in the third atomic layer (under a dimer row)”, the state “Pb in the fourth atomic layer (between the dimer rows)”, the state “Pb in the fourth atomic layer (under a dimer row)”, the state “Pb in the sixth atomic layer” and the state “Pb in the ninth atomic layer” (dispersion reference change)."], "states": {"about": "All of these are r²SCAN+rVV10's, unless a key names another method. An atom's number is its place in the cell, and a bonded neighbour is any atom within about 1.3 times the sum of the covalent radii, which at a saddle can be a mere contact. Bader's charges are left out where their basins were doubtful, and on a slab with covalent bonds between like atoms, where their signs can mislead. Löwdin's are on another scale, and are too positive by the electrons that their orbitals miss, as their mean shows. A slab's gap and edges are those of the whole thin slab at its k-points, surface states and underside included, so they aren't the material's own. Those points omit Γ, so they can overstate even the slab's gap, and serve only to compare states. The dipole is the whole cell's, and is positive where its positive end is on top.", "each": [{"state": "Pb in the top atomic layer", "formula": "PbSi₂₂₃H₃₂", "forms_relaxed_by_dft": 2, "bonded_neighbours_Å": {"Pb11": "Si23 2.75, Si27 2.75, Si12 2.76"}, "loewdin_charges_e": {"Pb11": 0.09, "mean of all atoms": 0.04}, "gap_eV": {"r²SCAN+rVV10": 0.68, "HSE06-D3(BJ)": 1.09}, "band_edges_from_the_vacuum_eV": {"r²SCAN+rVV10": {"highest_filled": -5.12, "lowest_empty": -4.44}, "HSE06-D3(BJ)": {"highest_filled": -5.31, "lowest_empty": -4.22}}, "dipole_e_Å": -0.1, "positions_Å": "Pb11 7.87 7.46 25.76; Si12 10.36 7.45 24.56; Si23 7.52 5.68 23.70; Si27 7.52 9.24 23.69"}, {"state": "Pb in the second atomic layer", "formula": "PbSi₂₂₃H₃₂", "forms_relaxed_by_dft": 4, "bonded_neighbours_Å": {"Pb23": "Si11 2.56, Si7 2.64, Si38 2.66, Si39 3.00"}, "loewdin_charges_e": {"Pb23": 0.2, "mean of all atoms": 0.04}, "gap_eV": {"r²SCAN+rVV10": 0.71, "HSE06-D3(BJ)": 1.11}, "band_edges_from_the_vacuum_eV": {"r²SCAN+rVV10": {"highest_filled": -5.25, "lowest_empty": -4.54}, "HSE06-D3(BJ)": {"highest_filled": -5.43, "lowest_empty": -4.33}}, "dipole_e_Å": -0.27, "positions_Å": "Si7 8.21 3.15 25.54; Si11 8.60 7.33 24.38; Pb23 7.12 5.25 24.38; Si38 5.46 5.54 22.33; Si39 9.26 5.73 22.34"}, {"state": "Pb in the third atomic layer (between the dimer rows)", "formula": "PbSi₂₂₃H₃₂", "forms_relaxed_by_dft": 2, "bonded_neighbours_Å": {"Pb38": "Si22 2.58, Si23 2.58, Si58 2.59, Si54 2.59"}, "loewdin_charges_e": {"Pb38": 0.09, "mean of all atoms": 0.04}, "gap_eV": {"r²SCAN+rVV10": 0.68, "HSE06-D3(BJ)": 1.09}, "band_edges_from_the_vacuum_eV": {"r²SCAN+rVV10": {"highest_filled": -5.23, "lowest_empty": -4.54}, "HSE06-D3(BJ)": {"highest_filled": -5.42, "lowest_empty": -4.32}}, "dipole_e_Å": -0.25, "positions_Å": "Si22 3.44 5.79 23.98; Si23 7.74 5.40 23.98; Pb38 5.59 5.59 22.56; Si54 5.56 3.60 20.91; Si58 5.63 7.59 20.91"}, {"state": "Pb in the third atomic layer (under a dimer row)", "formula": "PbSi₂₂₃H₃₂", "forms_relaxed_by_dft": 2, "bonded_neighbours_Å": {"Pb39": "Si59 2.58, Si55 2.58, Si23 2.72, Si24 2.72, Si8 3.03, Si11 3.03"}, "loewdin_charges_e": {"Pb39": 0.16, "mean of all atoms": 0.04}, "gap_eV": {"r²SCAN+rVV10": 0.7, "HSE06-D3(BJ)": 1.09}, "band_edges_from_the_vacuum_eV": {"r²SCAN+rVV10": {"highest_filled": -5.28, "lowest_empty": -4.58}, "HSE06-D3(BJ)": {"highest_filled": -5.45, "lowest_empty": -4.37}}, "dipole_e_Å": -0.35, "positions_Å": "Si8 10.24 3.82 24.53; Si11 8.40 7.36 24.53; Si23 7.33 5.41 24.09; Si24 11.31 5.78 24.09; Pb39 9.32 5.59 22.25; Si55 9.26 3.56 20.66; Si59 9.38 7.62 20.66"}, {"state": "Pb in the fourth atomic layer (between the dimer rows)", "formula": "PbSi₂₂₃H₃₂", "forms_relaxed_by_dft": 2, "bonded_neighbours_Å": {"Pb58": "Si75 2.57, Si42 2.58, Si38 2.58, Si74 2.59"}, "loewdin_charges_e": {"Pb58": 0.09, "mean of all atoms": 0.04}, "gap_eV": {"r²SCAN+rVV10": 0.65, "HSE06-D3(BJ)": 1.06}, "band_edges_from_the_vacuum_eV": {"r²SCAN+rVV10": {"highest_filled": -5.23, "lowest_empty": -4.58}, "HSE06-D3(BJ)": {"highest_filled": -5.42, "lowest_empty": -4.36}}, "dipole_e_Å": -0.25, "positions_Å": "Si38 5.59 5.41 22.63; Si42 5.59 9.50 22.63; Pb58 5.65 7.46 21.06; Si74 3.67 7.46 19.39; Si75 7.58 7.46 19.37"}, {"state": "Pb in the fourth atomic layer (under a dimer row)", "formula": "PbSi₂₂₃H₃₂", "forms_relaxed_by_dft": 2, "bonded_neighbours_Å": {"Pb59": "Si76 2.53, Si75 2.56, Si43 2.58, Si39 2.58"}, "loewdin_charges_e": {"Pb59": 0.08, "mean of all atoms": 0.04}, "gap_eV": {"r²SCAN+rVV10": 0.66, "HSE06-D3(BJ)": 1.05}, "band_edges_from_the_vacuum_eV": {"r²SCAN+rVV10": {"highest_filled": -5.26, "lowest_empty": -4.6}, "HSE06-D3(BJ)": {"highest_filled": -5.44, "lowest_empty": -4.39}}, "dipole_e_Å": -0.31, "positions_Å": "Si39 9.33 5.38 22.39; Si43 9.33 9.52 22.39; Pb59 9.42 7.45 20.85; Si75 7.29 7.46 19.43; Si76 11.48 7.46 19.38"}, {"state": "Pb in the sixth atomic layer", "formula": "PbSi₂₂₃H₃₂", "forms_relaxed_by_dft": 2, "bonded_neighbours_Å": {"Pb87": "Si102 2.54, Si75 2.55, Si71 2.55, Si103 2.56"}, "loewdin_charges_e": {"Pb87": 0.08, "mean of all atoms": 0.04}, "gap_eV": {"r²SCAN+rVV10": 0.64, "HSE06-D3(BJ)": 1.05}, "band_edges_from_the_vacuum_eV": {"r²SCAN+rVV10": {"highest_filled": -5.22, "lowest_empty": -4.58}, "HSE06-D3(BJ)": {"highest_filled": -5.41, "lowest_empty": -4.37}}, "dipole_e_Å": -0.27, "positions_Å": "Si71 7.37 3.55 19.66; Si75 7.43 7.64 19.67; Pb87 7.42 5.60 18.14; Si102 5.42 5.60 16.56; Si103 9.49 5.59 16.63"}, {"state": "Pb in the ninth atomic layer", "formula": "PbSi₂₂₃H₃₂", "forms_relaxed_by_dft": 2, "bonded_neighbours_Å": {"Pb139": "Si122 2.54, Si151 2.54, Si155 2.54, Si123 2.55"}, "loewdin_charges_e": {"Pb139": 0.08, "mean of all atoms": 0.04}, "gap_eV": {"r²SCAN+rVV10": 0.63, "HSE06-D3(BJ)": 1.04}, "band_edges_from_the_vacuum_eV": {"r²SCAN+rVV10": {"highest_filled": -5.21, "lowest_empty": -4.58}, "HSE06-D3(BJ)": {"highest_filled": -5.41, "lowest_empty": -4.37}}, "dipole_e_Å": -0.27, "positions_Å": "Si122 5.41 7.46 15.46; Si123 9.49 7.46 15.52; Pb139 7.47 7.46 13.97; Si151 7.46 5.43 12.43; Si155 7.46 9.48 12.43"}]}, "run_times": ["r²SCAN+rVV10 relaxation in our DFT code, with the learned potential PET-MAD choosing the steps, 18 runs (256 atoms): 148 to 529 s each on 16 vCPUs (AMD EPYC, Intel Xeon).", "r²SCAN+rVV10 single point in our DFT code, with a search for lower electronic states, 18 runs (256 atoms): 391 to 1,645 s each on 16 vCPUs (AMD EPYC, Intel Xeon, Intel Xeon Platinum 8259CL).", "rev-vdW-DF2 single point in our DFT code, with a search for lower electronic states, 8 runs (256 atoms): 136 to 465 s each on 16 vCPUs (AMD EPYC, Intel Xeon).", "RPBE single point in our DFT code, with a search for lower electronic states, 8 runs (256 atoms): 109 to 384 s each on 16 vCPUs (AMD EPYC, Intel Xeon).", "HSE06-D3(BJ) single point in our DFT code, with a search for lower electronic states, 8 runs (256 atoms): 1,337 to 4,299 s each on 16 vCPUs (AMD EPYC, Intel Xeon)."]}